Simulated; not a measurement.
{"formula": "Li3Pu3SnS8", "space_group": "R-3m", "property": "band gap", "method": {"name": "HSE06, without phonons or spin–orbit coupling", "program": "dft", "known_error": "We have no test on such magnets, and in our tests on four magnetic dioxides of actinides HSE06 missed the measured gap by 0.3 eV on average."}, "notes": ["The least direct gap is taken within one spin.", "HSE06 with spin–orbit coupling isn't set up here for magnets.", "Spin–orbit coupling, which is left out, splits a partly filled f shell, and may change this gap markedly.", "Coordinates of k are in the reciprocal axes of the conventional cell.", "The remaining notes are on the crystal's structure and ground state.", "A partly filled 5f shell has several states in r²SCAN, and a calculation can end in one that is up to 0.1 eV per atom above the lowest, with another gap and another ranking of the magnetic orders.", "r²SCAN puts the filled 5f levels of plutonium too high and the empty ones too low, which can close a gap, and then makes its magnetic order unreliable.", "r²SCAN can give a metal moments that are too large, or that the real one lacks, and can choose the wrong order."], "caution": "The crystal's structure or ground state is in some doubt; see the notes after the results.", "structure": {"cell": {"a": 7.966, "c": 18.332}, "sites": [["Li", "9d", 0.5, 0, 0.5], ["Pu", "9e", 0.5, 0, 0], ["Sn", "3a", 0, 0, 0], ["S", "6c", 0, 0, 0.2494], ["S", "18h", 0.1548, 0.8452, 0.0807]], "relaxed_in": "r²SCAN", "starting_structure": "a calculated one from the Alexandria database"}, "values": {"band_gap_eV": 0.7, "gap_type": "indirect", "valence_top_at": "zone-boundary point k = (0, 0, 1.5)", "conduction_bottom_at": "Γ", "least_direct_gap_eV": 0.79, "least_direct_gap_at": "Γ", "band_gap_with_spin_orbit_eV": null}, "ground_state": {"method": "r²SCAN", "program": "dft", "energy_above_hull_meV_per_atom": 37, "band_gap_eV": 0.0, "band_gap_with_spin_orbit_eV": 0.0, "magnetic_order": "ferromagnetic", "kind_of_order_is_decided_in_this_method": false}, "notes_on_the_results": {"notes": ["Both edges belong to the majority spin.", "The structure was relaxed as a metal's, since r²SCAN leaves it no gap.", "The remaining notes are on the crystal's structure and ground state.", "The ground state's moments on plutonium are the spins alone, without the orbital moments that spin–orbit coupling brings. The real moments on plutonium, and their order, may be quite different, or they may vanish.", "The magnetic order is undecided, since the lowest states are too close to rank with confidence.", "Spin–orbit coupling takes the ground state's density of states at the Fermi level from 0.22 to 0.27 per eV per atom."]}, "run_times": {"this_property": ["HSE06 single point with band energies, 2 runs (15 atoms, 50 k-points, bands at 3 k-points, spin-polarised): 6.4 to 6.5 min each on 16 vCPUs (Intel Xeon).", "HSE06 single point with band energies (15 atoms, 50 k-points, bands at 3 k-points, spin-polarised): 5.7 min on 32 vCPUs (Intel Xeon).", "PBEsol+U single point, 2 runs (15 atoms, 2×2×2 k-mesh, spin-polarised): 12 to 25 s each on 4 vCPUs (Intel Xeon).", "PBEsol+U search for the lowest filling of the orbitals (15 atoms, 2×2×2 k-mesh, spin-polarised, light settings): 69 s on 4 vCPUs (Intel Xeon).", "Together these used 6.6 vCPU-hours."]}}